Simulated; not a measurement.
{"formula": "Sr3Pt3Ga", "space_group": "C2/m", "property": "electric field gradients and quadrupole couplings", "method": {"name": "r²SCAN", "program": "dft", "known_error": "These runs use's own PAW data, which differ from the ground state's."}, "notes": ["The gradients are for atoms at rest. Vzz is the tensor's principal value of largest size. A coupling is the size of eQVzz/h, for the isotope's tabulated quadrupole moment Q (Stone, IAEA, INDC(NDS)-0833, 2021). A site's number counts its element's sites in the structure's order.", "Spin–orbit coupling is left out, which can move the gradients at and beside Pt. In our tests it moved some heavy elements' by next to nothing, and Bi's in Bi₂Se₃ by over half."], "caution": "Some of these results are doubtful; see the notes after them.", "structure": {"cell": {"a": 11.182, "b": 4.419, "c": 15.127, "beta": 111.49}, "sites": [["Sr", "4i", 0.0234, 0, 0.3804], ["Sr", "4i", 0.1017, 0, 0.9239], ["Sr", "4i", 0.2501, 0, 0.229], ["Pt", "4i", 0.3608, 0, 0.459], ["Pt", "4i", 0.3903, 0, 0.9201], ["Pt", "4i", 0.4365, 0, 0.7546], ["Ga", "4i", 0.2598, 0, 0.5909]], "relaxed_in": "r²SCAN", "starting_structure": "a calculated one from the Alexandria database"}, "values": {"sites": {"Sr1": {"Vzz_1e21_V_per_m2": 6.43, "asymmetry": 0.47, "isotope": "87Sr", "quadrupole_coupling_size_MHz": 47.4, "highest_NQR_line_MHz": 7.76}, "Sr2": {"Vzz_1e21_V_per_m2": 2.49, "asymmetry": 0.75, "isotope": "87Sr", "quadrupole_coupling_size_MHz": 18.4, "highest_NQR_line_MHz": 2.91}, "Sr3": {"Vzz_1e21_V_per_m2": 1.39, "asymmetry": 0.34, "isotope": "87Sr", "quadrupole_coupling_size_MHz": 10.3, "highest_NQR_line_MHz": 1.69}, "Pt1": {"Vzz_1e21_V_per_m2": 16.7, "asymmetry": 0.53, "Vzz_axis": "along c"}, "Pt2": {"Vzz_1e21_V_per_m2": 18.9, "asymmetry": 0.69, "Vzz_axis": "along b"}, "Pt3": {"Vzz_1e21_V_per_m2": 18.5, "asymmetry": 0.86, "Vzz_axis": "along b"}, "Ga": {"Vzz_1e21_V_per_m2": 4.03, "asymmetry": 0.1, "isotope": "69Ga", "quadrupole_coupling_size_MHz": 16.7, "highest_NQR_line_MHz": 8.34}}}, "ground_state": {"method": "r²SCAN", "program": "dft", "energy_above_hull_meV_per_atom": 34, "magnetic_order": "none"}, "notes_on_the_results": {"notes": ["By Löwdin's projections in the DFT code, Pt1's d orbitals hold 9.09 electrons, and dxy + dx²−y² − (dxz + dyz)/2 − dz² is −0.01, with z along the axis of Vzz; Pt2's d orbitals hold 9.19 electrons, and dxy + dx²−y² − (dxz + dyz)/2 − dz² is −0.05, with z along the axis of Vzz; Pt3's d orbitals hold 9.17 electrons, and dxy + dx²−y² − (dxz + dyz)/2 − dz² is −0.08, with z along the axis of Vzz. These counts move charge from anions to cations, so they compare only between sites with like neighbours, and to about 0.03 electron. A positive imbalance makes Vzz more positive, but uneven p orbitals, which aren't counted, often outweigh it.", "The gradient at Pt1, Pt2 and Pt3 is what is left of large parts that cancel.", "At Sr1, Sr2, Sr3 and Ga, a coarser mesh of k-points may change the gradient by up to a quarter, or by 0.04 × 10²¹ V/m² where it is small.", "We haven't compared a gradient at Pt1, Pt2 and Pt3 with measurement, so the known error doesn't cover it.", "Where the asymmetry is near 1, Vzz's sign and axis say little."]}, "run_times": {"this_property": ["r²SCAN single point with electric field gradients (14 atoms, 720 k-points): 92 s on 16 vCPUs (Intel Xeon).", "r²SCAN single point with electric field gradients on a coarser k-mesh as a check (14 atoms, 288 k-points): 1.8 min on 4 vCPUs (Intel Xeon).", "r²SCAN single point (14 atoms, 288 k-points): 22 s on 16 vCPUs (AMD EPYC).", "Together these used 38 vCPU-minutes."]}}